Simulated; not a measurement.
{"formula": "C10H10N2NiS8", "space_group": "P2_1/c", "property": "orbital make-up of the electronic states", "method": {"name": "r²SCAN+rVV10, with Löwdin's projections of the states", "program": "our DFT code", "known_error": "In our tests on 61 crystals, our DFT code and VASP agreed within 0.05 eV on a centre and 1 point on a share nine times in ten, but another choice of orbitals often changes a share by 10 to 60% of itself, and typically moves a centre by 0.1 eV, or by 0.3 for an early metal's d and 0.7 for a metal's p."}, "notes": ["Our DFT code projects the states on free atoms' orbitals, made orthogonal by Löwdin's method, and our own script averages over energy, so counts and shares are approximate.", "A shell's centre is the mean energy of the middle 80% of its filled states, over all its element's atoms, and its marks are the means around their 10% and 90% points. Its count includes its share of the bonds, so a formally empty shell has one too.", "Energies are from the valence-band top, and states are counted down to −12 eV. A shell may have gaps between its marks, so its centre is a mean and needn't be a level. Weight in a distant band can pull a mark far out, and the centre too.", "The shares of the highest filled and the lowest empty state are means over any states that are degenerate with them. Those within 0.3 eV can differ, since a flatter band nearby can outweigh that state.", "The rest of the states lies in shells that aren't named, such as most elements' outer s, or in no orbital, as between the atoms. Most metals' empty p shells aren't projected on, so their neighbours' counts and shares take in part of that weight."], "caution": "Some of these results are doubtful; see the notes after them.", "structure": {"cell": {"a": 7.271, "b": 21.245, "c": 5.621, "beta": 110.44}, "sites": [["N", "4e", 0.0618, 0.1268, 0.4237], ["H", "4e", 0.2572, 0.1529, 0.2518], ["H", "4e", 0.2647, 0.2359, 0.5728], ["H", "4e", 0.346, 0.0966, 0.4987], ["H", "4e", 0.3544, 0.1802, 0.8203], ["H", "4e", 0.5022, 0.2023, 0.6428], ["Ni", "2a", 0, 0, 0], ["C", "4e", 0.0185, 0.088, 0.5921], ["C", "4e", 0.0974, 0.654, 0.2564], ["C", "4e", 0.1819, 0.5832, 0.9519], ["C", "4e", 0.2639, 0.1405, 0.4428], ["C", "4e", 0.3516, 0.1931, 0.631], ["S", "4e", 0.0971, 0.7019, 0.486], ["S", "4e", 0.1846, 0.0482, 0.8343], ["S", "4e", 0.2654, 0.5376, 0.7656], ["S", "4e", 0.3121, 0.6291, 0.2091]], "relaxed_in": "r²SCAN+rVV10", "starting_structure": "a measured one from the Crystallography Open Database"}, "values": {"filled_shells": {"N 2p": {"electrons_per_atom": 2.9, "centre_eV": -6.93, "lower_mark_eV": -11.3, "upper_mark_eV": -2.1}, "H 1s": {"electrons_per_atom": 0.6, "centre_eV": -5.63, "lower_mark_eV": -9.2, "upper_mark_eV": -4.0}, "Ni 3d": {"electrons_per_atom": 8.7, "centre_eV": -2.23, "lower_mark_eV": -4.6, "upper_mark_eV": -1.0}, "C 2p": {"electrons_per_atom": 2.6, "centre_eV": -5.96, "lower_mark_eV": -9.7, "upper_mark_eV": -3.2}, "S 3p": {"electrons_per_atom": 4.1, "centre_eV": -3.61, "lower_mark_eV": -7.3, "upper_mark_eV": -1.0}}, "shares_within_0.3_eV_of_the_valence_band_top_percent": {"S 3p": 58, "C 2p": 30, "N 2p": 7, "Ni 3d": 1, "H 1s": 1, "the rest": 3}, "shares_within_0.3_eV_of_the_conduction_band_bottom_percent": {"S 3p": 61, "C 2p": 23, "Ni 3d": 12, "N 2p": 1, "the rest": 2}, "shares_of_the_highest_filled_state_percent": {"S 3p": 57, "C 2p": 30, "N 2p": 9, "H 1s": 1, "the rest": 3}, "shares_of_the_lowest_empty_state_percent": {"S 3p": 63, "C 2p": 20, "Ni 3d": 15, "N 2p": 1, "the rest": 1}}, "ground_state": {"method": "r²SCAN+rVV10", "program": "our DFT code", "energy_above_hull_meV_per_atom": 190, "magnetic_order": "none"}, "notes_on_the_results": {"notes": ["What a shell has below the lowest energy that is counted, as in the 2s bands of N, O and F, is left out, so its count can be short. That limit may run through a band here, so the marks and centres of N 2p may depend on it.", "The remaining notes are on the crystal's structure and ground state.", "In r²SCAN+rVV10, a gap as narrow as this crystal's is often half the real one, or less."]}, "run_times": {"this_property": ["Our DFT code, r²SCAN+rVV10 single point with density of states (62 atoms, 90 k-points, 264-point k-mesh for the density of states): 4.1 min on 16 vCPUs (Intel Xeon)."]}}